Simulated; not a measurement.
{"formula": "HfMo2O8", "space_group": "P-31c", "property": "vacancy", "of": {"defect": "Mo vacancy", "charge": 0}, "method": {"name": "r²SCAN+rVV10 supercell, relaxed in a fixed cell", "program": "dft", "known_error": "In 25 pure metals the vacancy's energy was 0.3 eV from the measured one on average and up to 1.1 eV off, and five vacancies other than O's in compounds with a gap were 0.2 to 1.1 eV too low; no alloy or metallic compound was checked, and of magnetic compounds only two oxides, whose O vacancies were 0.3 and 0.9 eV too high."}, "notes": ["Only the neutral defect was calculated, though in a crystal with a gap a charged one may cost less.", "The values leave out spin–orbit coupling.", "The remaining notes are on the crystal's structure and ground state.", "A real form can lie above another if it is made at high pressure or temperature. DFT can also misrank two forms, as r²SCAN puts rutile above anatase, and hcp Co above bcc.", "In a wide-gap oxide of Ti, V, Nb, Ta, Mo or W, the gap in r²SCAN+rVV10 is typically 0 to 15% below the measured edge of absorption, by our tests."], "structure": {"cell": {"a": 10.069, "c": 11.401}, "sites": [["Hf", "2b", 0, 0, 0], ["Hf", "4f", "1/3", "2/3", 0.0296], ["Mo", "12i", 0.0166, 0.3429, 0.6529], ["O", "12i", 0.0052, 0.1693, 0.1047], ["O", "12i", 0.0514, 0.3643, 0.8001], ["O", "12i", 0.1634, 0.4966, 0.1307], ["O", "12i", 0.1618, 0.5008, 0.5721]], "relaxed_in": "r²SCAN+rVV10", "starting_structure": "a calculated one from the Materials Project"}, "values": {"formation_energy_with_its_atom_put_in_its_element_eV": null, "element_as": null, "change_of_net_moment_muB": null}, "ground_state": {"method": "r²SCAN+rVV10", "program": "dft", "energy_above_hull_meV_per_atom": 22, "magnetic_order": "none"}, "notes_on_the_results": {"notes": ["Its energy isn't settled. Of the 30 atoms over 5.0 Å away, it moves 4 by more than the 0.5 Å that is allowed. The largest such move is O's 0.64 Å, so the supercell may be too small for it, or the crystal unstable. In a supercell of 66 atoms that repeats every 10.1 Å, the calculation gave 12.14 eV for the vacancy, against bcc Mo (space group Im-3m). A lone vacancy's energy in this crystal may be very different, so nothing here counts as a value. A learned potential (PET-OMat) gave DFT its first guess. Ten further starting structures for DFT had a new bond or two between the vacancy's anions, or one anion moved into the empty site. Those gave no clearly lower form.", "The remaining notes are on the crystal's structure and ground state.", "The crystal lies 22 meV per atom above another structure of this formula, one from the Materials Project in space group C2/c."]}, "run_times": {"this_property": ["The learned potential PET-OMat, relaxations of a supercell with a vacancy (65 atoms, 1 defect position): 2.2 min on 16 vCPUs (AMD EPYC).", "r²SCAN+rVV10 relaxation in a fixed cell, 21 runs (2×2×2 k-mesh): from 46 s (65 atoms, 10 steps) to 8.9 min (65 atoms, spin-polarised, 19 steps) on 16 vCPUs, summing to 67 min.", "r²SCAN+rVV10 single point, 30 runs: from 15 s (65 atoms, 2×2×2 k-mesh) to 97 s (65 atoms, 2×2×2 k-mesh, spin-polarised) on 16 vCPUs, summing to 21 min.", "Together these used 24 vCPU-hours.", "Its runs, timed or not, include those on the perfect crystal, but not any shared ones behind its element's energy."]}}